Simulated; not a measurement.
{"formula": "Cu2Au2Zn", "space_group": "C2/m", "property": "Bader charges", "method": {"name": "r²SCAN, with Bader's analysis of the density", "program": "our DFT code", "known_error": "In our tests on over 100 crystals, our DFT code's and VASP's mean charges of an element differed by 0.01 e in the median, and by about 0.3 e at most, in perchlorates, where our DFT code's match a calculation with all the electrons."}, "notes": ["A Bader charge is not an oxidation state: in a salt it's usually smaller, and in an alloy it also counts how the atoms share the space.", "Our own script averages the atoms' charges, and gives any maximum of the density on a bond between two like atoms of a non-metal or metalloid to those atoms.", "Electrons between the atoms, as in an electride, count as an atom's unless the density has a maximum there.", "The values leave out spin–orbit coupling."], "structure": {"cell": {"a": 8.449, "b": 3.876, "c": 5.981, "beta": 132.59}, "sites": [["Cu", "4i", 0.1922, 0, 0.5863], ["Au", "4i", 0.4119, 0, 0.2006], ["Zn", "2a", 0, 0, 0]], "relaxed_in": "r²SCAN", "starting_structure": "a calculated one from the Alexandria database"}, "values": {"mean_charges_e": {"Cu": 0.22, "Au": -0.5, "Zn": 0.56}, "mean_basin_volumes_Å3": {"Cu": 11.8, "Au": 18.6, "Zn": 11.3}}, "ground_state": {"method": "r²SCAN", "program": "our DFT code", "energy_above_hull_meV_per_atom": 14, "magnetic_order": "none"}, "run_times": {"this_property": ["Our DFT code, r²SCAN single point with Bader charges (5 atoms, 1,296 k-points): 35 s on 4 vCPUs (AMD EPYC)."]}}